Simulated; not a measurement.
{"formula": "PdS2", "space_group": "Pbca", "property": "point defect", "of": {"defect": "Cl on S's site"}, "method": {"name": "HSE06 supercell at one k-point, with the atoms held where r²SCAN+rVV10 left them after a search in PBEsol, and corrected for its size", "program": "VASP 6.6.1, with our DFT code for the band gap and the permittivities, and pydefect 0.10.1 for the correction", "known_error": "Twenty donors' levels were 0.13 eV from measured ones on average, but the eight deeper than 0.1 eV were 0.3 off and the worst 1.2; those tests had no host whose gap r²SCAN closes."}, "notes": ["This method can miss carriers that trap themselves on low-spin Co in its oxides, so it may miss one on Pd here, and a shallow level may in truth be deep.", "Only the nearest neighbours are listed, so longer bonds may be left out."], "caution": "Some of these results are doubtful; see the notes after them.", "structure": {"cell": {"a": 5.479, "b": 5.562, "c": 7.511}, "sites": [["Pd", "4a", 0, 0, 0], ["S", "8c", 0.1049, 0.1104, 0.4175]], "relaxed_in": "r²SCAN+rVV10", "starting_structure": "a measured one from the Crystallography Open Database"}, "values": {"host_band_gap_eV": 0.86, "stable_charges": null, "transition_levels": [{"charges": "0/-1", "above_valence_band_eV": null, "below_conduction_band_eV": null}]}, "ground_state": {"method": "r²SCAN+rVV10", "program": "our DFT code", "energy_above_hull_meV_per_atom": 0, "magnetic_order": "none"}, "notes_on_the_results": {"notes": ["Charges from +1 to −3 were calculated, in a supercell of 48 atoms whose images lie 10.8 Å apart. There, at one mean-value k-point, away from Γ, VASP relaxed 16 defect structures with PBEsol, and then, with r²SCAN+rVV10, the best at each charge that the defect held. A relaxation stops, often at its first step in the second functional, once it is predicted to gain under 4 meV more in the first or 8 meV in the second, and that gain is counted. One that runs out of steps may have up to 50 meV left. The size correction (after Kumagai and Oba) uses a static permittivity of 6.8 to 16.5 by axis. That permittivity may not be converged.", "VASP then ran HSE06 on two of the defect's structures and on the perfect cell, with the atoms held. Those are the states that were stable in r²SCAN or might become so, and the hybrid hasn't tested any other charge. The valence-band top is the perfect cell's highest level, moved by r²SCAN's step from its k-point to the true top, and the gap of 0.9 eV is HSE06's by our DFT code.", "As the Fermi level rises through the gap, the defect's charge seems to go from 0 to −1. (0/−1) isn't settled, and came out shallow: no deeper state of its hole was found, and a hydrogen-like model with a calculated band mass of 0.69 free-electron masses binds it by roughly 0.063 eV. No positive state was found to be stable in the gap.", "Counting from the valence-band top, the study from r²SCAN+rVV10's energies, in the same gap, has (0/−1) shallow, about 0.063 eV from the valence-band top by a hydrogen-like model. Not all of that study's levels are settled.", "At a charge of −1, it has 2 Pd at 2.36 to 2.38 Å, where S had 1 S at 2.09 Å and 2 Pd at 2.33 Å, and lies 0.4 Å off the site.", "In HSE06 some of the charge is in a band at a charge of 0, so that state is left out.", "These further numbers aren't settled. A state at a charge of 0 isn't counted, since some of the charge is in a band. If it is counted, then by HSE06's own states, at 0 and −1, (0/−1) lies 0.16 eV above the valence-band top. The energy of so spread a hole depends on the cell. At its one k-point, the perfect crystal's highest filled level lies 0.16 eV below the valence-band top, and the hole gains up to 0.14 eV by exchange with itself.", "The study in r²SCAN has this doubt. By a count of its electrons it could be a donor, but no run at a positive charge gave a state that is counted. r²SCAN's valence band lies above HSE06's, and may cover a donor level. So any level near that band may be wrong, and a positive charge may be stable.", "The remaining notes are on the crystal's structure and ground state.", "Learned potentials relaxed some other structures of this formula and put them higher, and DFT didn't calculate them, so one may still be lower.", "In r²SCAN+rVV10, a gap as narrow as this crystal's is often half the real one, or less."]}, "run_times": {"this_property": ["Our DFT code, r²SCAN single point, 2 runs (12 atoms): 6 s (36 k-points) and 14 s (200 k-points) on 4 vCPUs (Intel Xeon).", "Our DFT code, r²SCAN single point with band energies, 3 runs (12 atoms, 96 k-points): from 10 s (bands at 4 k-points) to 24 s (bands at 117 k-points) on 4 vCPUs (Intel Xeon 6975P-C), summing to 47 s.", "Our DFT code, r²SCAN single point with band energies (12 atoms, 96 k-points, bands at 16 k-points): 3 s on one H100 GPU.", "Our DFT code, HSE06 single point with band energies (12 atoms, 64 k-points, bands at 4 k-points): 50 s on 16 vCPUs (AMD EPYC).", "Our DFT code, HSE06 single point (12 atoms, 64 k-points): 26 s on 16 vCPUs (AMD EPYC).", "Our DFT code, r²SCAN DFPT Γ-point phonons, permittivity and Born charges with their ground state (12 atoms, 96 k-points, further k-points of its own for the field's response): 5 s on one H100 GPU.", "pydefect, finite-size charge corrections, 17 runs: 2 to 3 s each on 4 vCPUs, summing to 38 s.", "Its runs, timed or not, include those on the perfect crystal, and the semilocal search for the defect's structures."]}}